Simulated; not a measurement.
{"formula": "Ca2ScPuO6", "space_group": "P2_1/c", "property": "magnetic ground state among collinear orders", "method": {"name": "r²SCAN", "program": "dft", "known_error": "On compounds of Ce, Yb and the actinides in our tests, it told rightly whether a magnet has a net moment or is an antiferromagnet in 29 of 41, and gave moments to 30 of 43 that have no magnetic order."}, "notes": ["The moments are spins alone, and a site's is that within a sphere whose radius is about 0.4 of its atom's shortest bond.", "The values with spin–orbit coupling rest on a further run, with no atom moved and the spins started along c. All the others leave it out. A small change in an actinide's spin doesn't show that the coupling matters little.", "A partly filled 5f shell has several states in r²SCAN, and a calculation can end in one that is up to 0.1 eV per atom above the lowest, with another gap and another ranking of the magnetic orders.", "The moments on plutonium are the spins alone, without the orbital moment, which opposes the spin and is usually as large or larger. The real moments on plutonium, and their order, may be quite different, or they may vanish.", "r²SCAN puts the filled 5f levels of plutonium too high and the empty ones too low, so the real gap may be much wider than r²SCAN's, as it was by 1.5 to 2 eV in our tests of three dioxides."], "caution": "Some of these results are doubtful; see the notes after them.", "values": {"magnetic_order": "ferromagnetic", "kind_of_order_is_decided_in_this_method": false, "net_moment_μB_per_formula_unit": 3.0, "magnetisation_T": 0.27, "site_moments_μB": {"Pu": 2.72}, "with_spin_orbit": {"sizes_of_spin_moments_μB": {"Pu": 2.54}, "net_spin_moment_μB_per_formula_unit": 2.84}, "without_it_on_the_same_k_points": {"sizes_of_spin_moments_μB": {"Pu": 2.72}, "net_spin_moment_μB_per_formula_unit": 3.0}, "list_of_orders": [{"order": "spins opposed in all of the Pu–Pu pairs at 5.61 Å, all at 5.70 Å and none at 5.81 Å", "energy_meV_per_magnetic_atom": -1.0}, {"order": "spins opposed in all of the Pu–Pu pairs at 5.61 Å, half at 5.70 Å and none at 5.81 Å", "energy_meV_per_magnetic_atom": -0.8}, {"order": "spins opposed in all of the Pu–Pu pairs at 5.61 Å, none at 5.70 Å and none at 5.81 Å", "energy_meV_per_magnetic_atom": -0.7}, {"order": "spins opposed in none of the Pu–Pu pairs at 5.61 Å, half at 5.70 Å and none at 5.81 Å", "energy_meV_per_magnetic_atom": -0.5}, {"order": "parallel spins", "energy_meV_per_magnetic_atom": 0}]}, "structure": {"cell": {"a": 5.608, "b": 5.809, "c": 9.807, "beta": 124.52}, "sites": [["Ca", "4e", 0.2342, 0.0543, 0.7494], ["Sc", "2a", 0, 0, 0], ["Pu", "2d", 0.5, 0, 0.5], ["O", "4e", 0.1359, 0.2, 0.4398], ["O", "4e", 0.2408, 0.699, 0.4389], ["O", "4e", 0.3618, 0.0475, 0.2479]], "relaxed_in": "r²SCAN", "starting_structure": "a calculated one from the Alexandria database"}, "ground_state": {"method": "r²SCAN", "program": "dft", "energy_above_hull_meV_per_atom": 21}, "notes_on_the_results": {"notes": ["By their coarse meshes of k-points, the list's energies can be several meV off.", "The magnetic order is undecided, since the lowest states are too close to rank with confidence. One of them has opposed spins and no net moment, and the values are for another.", "No state is clearly lower than this one, of those found from nine collinear starts. The list's distances and energies, per Pu, are from rougher runs with fewer k-points, on the structure relaxed from parallel spins. With the full k-points, and relaxed only where that promised a gain, the best other state lies 0.2 meV per Pu lower. That is so slight that parallel spins are shown by convention. In the rougher runs, an opposed order at −0.7 meV per Pu has a gap in r²SCAN that is 0.10 eV wider than parallel spins'. The list leaves out further states, from 0.0 up."]}}